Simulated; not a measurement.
{"formula": "Ni2PtF8", "space_group": "C2/m", "property": "magnetic ground state among collinear orders", "method": {"name": "r²SCAN+U (U = 2.4 eV on Ni)", "program": "dft", "known_error": "On oxides and halides with a U in our tests, it told rightly whether a magnet has a net moment or is an antiferromagnet in 158 of 184, missed measured ordered moments by 0.3 μB on average, and gave an order to 10 of 11 that really have none. Its competing phases and elements may have used any of our builds. Put on one zero, their energies agreed within 0.13 meV per atom in nine of ten, but about one magnetic run in fifty ended in another state."}, "notes": ["The moments are spins alone, and a site's is that within a sphere whose radius is about 0.4 of its atom's shortest bond.", "A label such as F2 counts that element's sites, in the structure's order.", "The values with spin–orbit coupling rest on a further run, with no atom moved and the spins started along c. All the others leave it out.", "In our tests on five chlorides and bromides, the gap in r²SCAN with a U was up to 1.5 eV too narrow. We have tested no fluoride, whose gap may be several eV too narrow.", "With spin–orbit coupling a gap in r²SCAN+U is usually too narrow, so it needn't be nearer the real one than the gap without."], "caution": "Some of these results are doubtful; see the notes after them.", "values": {"magnetic_order": "antiferromagnetic", "kind_of_order_is_decided_in_this_method": true, "net_moment_μB_per_formula_unit": 0.0, "site_moments_μB": {"Ni": [1.73, -1.73], "F2": [0.03, -0.03]}, "with_spin_orbit": {"sizes_of_spin_moments_μB": {"Ni": 1.73}}, "without_it_on_the_same_k_points": {"sizes_of_spin_moments_μB": {"Ni": 1.73}}, "list_of_orders": [{"order": "the ground state's order (spins opposed in all of the Ni–Ni pairs at 2.94 Å, none at 3.05 Å, all at 4.14 Å and half at 4.56 Å)", "energy_meV_per_magnetic_atom": -14.7}, {"order": "spins opposed in none of the Ni–Ni pairs at 2.94 Å, all at 3.05 Å, all at 4.14 Å and none at 4.56 Å", "energy_meV_per_magnetic_atom": -14.6}, {"order": "spins opposed in none of the Ni–Ni pairs at 2.94 Å, all at 3.05 Å, all at 4.14 Å and all at 4.56 Å", "energy_meV_per_magnetic_atom": -14.5}, {"order": "spins opposed in none of the Ni–Ni pairs at 2.94 Å, all at 3.05 Å, all at 4.14 Å and half at 4.56 Å", "energy_meV_per_magnetic_atom": -14.4}, {"order": "parallel spins", "energy_meV_per_magnetic_atom": 0}]}, "structure": {"cell": {"a": 9.28, "b": 6.744, "c": 4.144, "beta": 92.19}, "sites": [["Ni", "4i", 0.3834, 0, 0.2309], ["Pt", "2a", 0, 0, 0], ["F", "4i", 0.1735, 0, 0.2765], ["F", "4i", 0.4031, 0, 0.7374], ["F", "8j", 0.1046, 0.2033, 0.7696]], "relaxed_in": "r²SCAN+U (U = 2.4 eV on Ni)", "starting_structure": "a calculated one from the Alexandria database"}, "ground_state": {"method": "r²SCAN+U", "program": "dft", "energy_above_hull_meV_per_atom": 67}, "notes_on_the_results": {"notes": ["By their coarse meshes of k-points, the list's energies can be several meV off.", "Spins are opposed in all of the Ni–Ni pairs at 2.94 Å and in none at 3.05 Å. The spins form (1 1 −1) layers 1.0 to 2.3 Å apart, two up and two down. The pairs that F bridges at over 140° are Ni–F–Ni at 4.14 Å (170°), all opposed.", "This is the lowest state found from 13 collinear starts. The list's distances and energies, per Ni, are from rougher runs with fewer k-points, on the structure relaxed from parallel spins. With the full k-points, and relaxed only where that promised a gain, this state lies 14.7 meV per Ni below parallel spins. Relaxing this order promised next to no gain, so its structure is the one to which the parallel start relaxed. The list leaves out further states, from −14.2 up."]}}